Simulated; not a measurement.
{"formula": "AuGe5Te4", "space_group": "Cm", "property": "Mössbauer parameters", "of": {"nucleus": "197Au"}, "method": {"name": "r²SCAN+rVV10", "program": "dft", "known_error": "Those of linear gold(I) were 11 to 38% too small, and those of square-planar gold(III) up to 1.9 mm/s off, most of all where the measured one is near zero."}, "notes": ["Spin–orbit coupling is left out, which can move the gradients at and beside Au and Te. In our tests it moved some heavy elements' by next to nothing, and Bi's in Bi₂Se₃ by over half.", "The line was fitted to shifts from −1.47 to +2.45 mm/s, so one outside that range may be further off."], "structure": {"cell": {"a": 29.245, "b": 4.076, "c": 4.208, "beta": 95.8}, "sites": [["Au", "2a", 0, 0, 0], ["Ge", "2a", 0.0885, 0, 0.1089], ["Ge", "2a", 0.2992, 0, 0.3194], ["Ge", "2a", 0.4997, 0, 0.5576], ["Ge", "2a", 0.702, 0, 0.7349], ["Ge", "2a", 0.9093, 0, 0.8869], ["Te", "2a", 0.2014, 0, 0.2807], ["Te", "2a", 0.4028, 0, 0.4411], ["Te", "2a", 0.6045, 0, 0.6854], ["Te", "2a", 0.8054, 0, 0.8711]], "relaxed_in": "r²SCAN+rVV10", "starting_structure": "a calculated one from the Alexandria database"}, "values": {"sites": {"Au": {"isomer_shift_mm_per_s": null, "quadrupole_splitting_mm_per_s": -1.35, "Vzz_1e21_V_per_m2": -12.7, "asymmetry": 0.07, "Vzz_axis": "at 14° to its shortest bond (to Ge)"}}}, "ground_state": {"method": "r²SCAN+rVV10", "program": "dft", "energy_above_hull_meV_per_atom": 116, "magnetic_order": "none"}, "notes_on_the_results": {"notes": ["The parameters are for atoms at rest. Velocities are for the γ ray of 77.3 keV. The splitting has the sign of eQVzz, for the ground level's tabulated quadrupole moment Q of +547 mb (Stone, IAEA, INDC(NDS)-0833, 2021).", "At Au the isomer shift comes out as +3.96 mm/s.", "At Au, a coarser mesh of k-points changes the quadrupole splitting by 0.10 mm/s.", "By Löwdin's projections in the DFT code, Au's d orbitals hold 9.60 electrons, and dxy + dx²−y² − (dxz + dyz)/2 − dz² is +0.05, with z along the axis of Vzz. These counts move charge from anions to cations, so they compare only between sites with like neighbours, and to about 0.03 electron. A positive imbalance makes Vzz more positive, but uneven p orbitals, which aren't counted, often outweigh it.", "The isomer shift is against a source in Pt, from the density at the nucleus by a straight line that is fitted to the measured shifts of 12 sites. It misses those by nearly a fifth of their range, so the shift isn't given as a value.", "The remaining notes are on the crystal's structure and ground state.", "The crystal's relaxation began in space group P1 with 10 atoms in the primitive cell, and ended within 0.03 Å of the higher symmetry of space group Cm."]}, "run_times": {"this_property": ["r²SCAN+rVV10 single point with electric field gradients (10 atoms, 1,700 k-points): 5.0 min on 16 vCPUs (Intel Xeon).", "r²SCAN+rVV10 single point with electric field gradients on a coarser k-mesh as a check (10 atoms, 832 k-points): 82 s on 16 vCPUs (Intel Xeon).", "r²SCAN+rVV10 single point (10 atoms, 360 k-points): 41 s on 16 vCPUs (AMD EPYC).", "Together these used 1.9 vCPU-hours."]}}